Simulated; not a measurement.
{"formula": "ScNi2", "space_group": "Fd-3m", "property": "surface energy and work function", "of": {"face": "(1 1 0)", "termination": "half a plane of Ni, with ScNi at 1.21 Å beneath it as cut"}, "method": {"name": "r²SCAN on a slab", "program": "dft", "known_error": "In our r²SCAN tests, work functions were 0.2 eV too low on average and up to 0.7 (37 faces of 16 crystals), and five elements' mean surface energies within 21% of measurement; compounds' are untested."}, "notes": ["The slab has no spin, so any moment that Ni would take up at the face is left out.", "The surface stress is rough: in our test on one face of a metal, it went from 0.8 to 1.9 N/m with the mesh and the thickness.", "The cut leaves half of one plane on each side, and a face that ends in a whole plane can have very different values.", "The cut breaks 42.2 Sc–Ni (2.84 Å), 18.1 Ni–Ni (2.42 Å) and 6.0 Sc–Sc (2.97 Å) bonds per nm², for the two new faces together.", "The slab is bare and stoichiometric. A learned potential (PET-OMat) chose its cut and starting positions, from which r²SCAN relaxed it. A reconstruction may have been missed, and no other thickness was tried."], "values": {"surface_energy_J_per_m2": 2.1, "work_function_eV": 3.99, "tensile_surface_stress_averaged_over_directions_N_per_m": 1.1, "outer_atoms_move_out_from_slab_middle_A": {"Ni": -0.23}}, "structure": {"origin_choice": 2, "cell": {"a": 6.848}, "sites": [["Sc", "8a", 0.125, 0.125, 0.125], ["Ni", "16d", 0.5, 0.5, 0.5]], "relaxed_in": "r²SCAN", "starting_structure": "a measured one from the Crystallography Open Database", "slab": {"atoms": 30, "thickness_A": 12.1, "surface_cell": {"a": 4.84, "b": 6.85, "gamma": 90.0}}}, "ground_state": {"method": "r²SCAN", "program": "dft", "energy_above_hull_meV_per_atom": 0, "magnetic_order": "none"}, "notes_on_the_results": {"notes": ["Another cut of this face gives 2.12 J/m², as the mean of its two sides."]}, "run_times": {"this_property": ["The learned potential PET-OMat, first guess at the structure, which DFT may not use (6 atoms): 8 s on 4 vCPUs (Intel Xeon).", "The learned potential PET-OMat, screening and relaxations of candidate slabs, 3 runs (at most 112 atoms): from 33 s (1 face) to 2.0 min (7 faces) on 16 vCPUs (AMD EPYC), summing to 3.6 min.", "r²SCAN relaxation in a fixed cell, 8 runs (cell with vacuum): from 26 s (24 atoms, 64 k-points, 4 steps) to 2.5 min (48 atoms, 40 k-points, 4 steps) on 16 vCPUs (AMD EPYC), summing to 9.8 min.", "r²SCAN single point, 11 runs: from 23 s (12 atoms, 1,216 k-points) to 2.5 min (60 atoms, 72 k-points, cell with vacuum) on 16 vCPUs (AMD EPYC), summing to 14 min.", "r²SCAN single point, 3 runs (6 atoms): from 45 s (2,448 k-points) to 92 s (2,592 k-points) on 4 vCPUs (AMD EPYC), summing to 3.0 min.", "Together these used 7.6 vCPU-hours.", "These runs were for 8 cuts of its faces together."]}}